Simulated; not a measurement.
{"formula": "CaFe(NO)(CN)5·4H2O", "space_group": "P-1", "property": "electric field gradients and quadrupole couplings", "method": {"name": "r²SCAN+rVV10", "program": "dft", "known_error": "In our tests on 74 crystals, 83 quadrupole couplings of various elements lay typically 10% from the measured ones, and within 25% four times in five, though small ones can be far off."}, "notes": ["The gradients are for atoms at rest. Vzz is the tensor's principal value of largest size. A coupling is the size of eQVzz/h, for the isotope's tabulated quadrupole moment Q (Stone, IAEA, INDC(NDS)-0833, 2021). A site's number counts its element's sites in the structure's order.", "Our tests had no ²H, and no ¹⁴N in a molecule. Where water or a CH₃, NH₃ or NH₄ group turns, a measured coupling is an average, and can be far smaller.", "The remaining notes are on the crystal's structure and ground state.", "The gap in r²SCAN+rVV10 is typically 20 to 30% too narrow, by our tests."], "caution": "Some of these results are doubtful; see the notes after them.", "values": {"sites": {"Ca": {"Vzz_1e21_V_per_m2": -1.01, "asymmetry": 0.4, "isotope": "43Ca", "quadrupole_coupling_size_MHz": 0.999, "highest_NQR_line_MHz": 0.211}, "Fe": {"Vzz_1e21_V_per_m2": 8.64, "asymmetry": 0.08}, "C1": {"Vzz_1e21_V_per_m2": -5.21, "asymmetry": 0.04}, "C2": {"Vzz_1e21_V_per_m2": -5.35, "asymmetry": 0.07}, "C3": {"Vzz_1e21_V_per_m2": -5.22, "asymmetry": 0.13}, "C4": {"Vzz_1e21_V_per_m2": -5.15, "asymmetry": 0.03}, "C5": {"Vzz_1e21_V_per_m2": -5.47, "asymmetry": 0.02}, "O1": {"Vzz_1e21_V_per_m2": -15.4, "asymmetry": 0.76, "isotope": "17O", "quadrupole_coupling_size_MHz": 9.53, "highest_NQR_line_MHz": 2.62}, "O2": {"Vzz_1e21_V_per_m2": -14.7, "asymmetry": 0.78, "isotope": "17O", "quadrupole_coupling_size_MHz": 9.09, "highest_NQR_line_MHz": 2.49}, "O3": {"Vzz_1e21_V_per_m2": -14.3, "asymmetry": 0.78, "isotope": "17O", "quadrupole_coupling_size_MHz": 8.86, "highest_NQR_line_MHz": 2.43}, "O4": {"Vzz_1e21_V_per_m2": -13.3, "asymmetry": 0.84, "isotope": "17O", "quadrupole_coupling_size_MHz": 8.22, "highest_NQR_line_MHz": 2.23}, "O5": {"Vzz_1e21_V_per_m2": 4.82, "asymmetry": 0.04, "isotope": "17O", "quadrupole_coupling_size_MHz": 2.98, "highest_NQR_line_MHz": 0.894}, "N1": {"Vzz_1e21_V_per_m2": -7.04, "asymmetry": 0.08, "Vzz_axis": "towards a neighbouring C", "isotope": "14N", "quadrupole_coupling_size_MHz": 3.48, "highest_NQR_line_MHz": 2.67}, "N2": {"Vzz_1e21_V_per_m2": -6.81, "asymmetry": 0.03, "Vzz_axis": "towards a neighbouring C", "isotope": "14N", "quadrupole_coupling_size_MHz": 3.37, "highest_NQR_line_MHz": 2.55}, "N3": {"Vzz_1e21_V_per_m2": -6.8, "asymmetry": 0.03, "Vzz_axis": "towards a neighbouring C", "isotope": "14N", "quadrupole_coupling_size_MHz": 3.36, "highest_NQR_line_MHz": 2.54}, "N4": {"Vzz_1e21_V_per_m2": -6.92, "asymmetry": 0.05, "Vzz_axis": "towards a neighbouring C", "isotope": "14N", "quadrupole_coupling_size_MHz": 3.42, "highest_NQR_line_MHz": 2.61}, "N5": {"Vzz_1e21_V_per_m2": -7.04, "asymmetry": 0.08, "Vzz_axis": "towards a neighbouring C", "isotope": "14N", "quadrupole_coupling_size_MHz": 3.48, "highest_NQR_line_MHz": 2.68}, "N6": {"Vzz_1e21_V_per_m2": -4.87, "asymmetry": 0.04, "Vzz_axis": "towards a neighbouring O", "isotope": "14N", "quadrupole_coupling_size_MHz": 2.41, "highest_NQR_line_MHz": 1.83}, "H1": {"Vzz_1e21_V_per_m2": 4.1, "asymmetry": 0.13, "isotope": "2H", "quadrupole_coupling_size_MHz": 0.283, "highest_NQR_line_MHz": 0.222}, "H2": {"Vzz_1e21_V_per_m2": 4.13, "asymmetry": 0.13, "isotope": "2H", "quadrupole_coupling_size_MHz": 0.286, "highest_NQR_line_MHz": 0.223}, "H3": {"Vzz_1e21_V_per_m2": 3.36, "asymmetry": 0.16, "isotope": "2H", "quadrupole_coupling_size_MHz": 0.232, "highest_NQR_line_MHz": 0.183}, "H4": {"Vzz_1e21_V_per_m2": 4.29, "asymmetry": 0.1, "isotope": "2H", "quadrupole_coupling_size_MHz": 0.297, "highest_NQR_line_MHz": 0.23}, "H5": {"Vzz_1e21_V_per_m2": 3.87, "asymmetry": 0.12, "isotope": "2H", "quadrupole_coupling_size_MHz": 0.267, "highest_NQR_line_MHz": 0.209}, "H6": {"Vzz_1e21_V_per_m2": 4.01, "asymmetry": 0.12, "isotope": "2H", "quadrupole_coupling_size_MHz": 0.277, "highest_NQR_line_MHz": 0.216}, "H7": {"Vzz_1e21_V_per_m2": 3.6, "asymmetry": 0.11, "isotope": "2H", "quadrupole_coupling_size_MHz": 0.249, "highest_NQR_line_MHz": 0.194}, "H8": {"Vzz_1e21_V_per_m2": 3.55, "asymmetry": 0.11, "isotope": "2H", "quadrupole_coupling_size_MHz": 0.245, "highest_NQR_line_MHz": 0.191}}}, "structure": {"cell": {"a": 7.566, "b": 8.879, "c": 9.907, "alpha": 77.96, "beta": 68.12, "gamma": 78.92}, "sites": [["Ca", "2i", 0.0652, 0.2549, 0.2322], ["Fe", "2i", 0.3825, 0.2081, 0.6628], ["C", "2i", 0.1738, 0.3721, 0.6884], ["C", "2i", 0.2199, 0.0602, 0.6803], ["C", "2i", 0.2846, 0.1647, 0.8725], ["C", "2i", 0.4204, 0.9556, 0.3184], ["C", "2i", 0.4711, 0.6575, 0.3077], ["O", "2i", 0.0314, 0.7568, 0.5096], ["O", "2i", 0.1389, 0.6368, 0.9045], ["O", "2i", 0.3034, 0.7878, 0.0308], ["O", "2i", 0.3379, 0.3868, 0.1012], ["O", "2i", 0.4796, 0.7329, 0.6424], ["N", "2i", 0.0526, 0.4758, 0.709], ["N", "2i", 0.121, 0.9683, 0.6958], ["N", "2i", 0.2247, 0.1367, -0.0002], ["N", "2i", 0.301, 0.0527, 0.3013], ["N", "2i", 0.3793, 0.5831, 0.2828], ["N", "2i", 0.4644, 0.2433, 0.4813], ["H", "2i", 0.0175, 0.8495, 0.4412], ["H", "2i", 0.104, 0.6762, 0.4512], ["H", "2i", 0.1806, 0.6973, 0.957], ["H", "2i", 0.1888, 0.5306, 0.93], ["H", "2i", 0.2804, 0.9, 0.0269], ["H", "2i", 0.2882, 0.7442, 0.1322], ["H", "2i", 0.3597, 0.4538, 0.1586], ["H", "2i", 0.4592, 0.3214, 0.0612]], "relaxed_in": "r²SCAN+rVV10", "starting_structure": "a measured one from the Crystallography Open Database"}, "ground_state": {"method": "r²SCAN+rVV10", "program": "dft", "energy_above_hull_meV_per_atom": 318, "magnetic_order": "none"}, "notes_on_the_results": {"notes": ["By Löwdin's projections, N1's p orbital along the axis of Vzz holds 1.46 electrons, and the two across it 1.18 each on average; N4's p orbital along the axis of Vzz holds 1.46 electrons, and the two across it 1.18 each on average; N5's p orbital along the axis of Vzz holds 1.47 electrons, and the two across it 1.18 each on average. These counts move charge from anions to cations, so they compare only between sites with like neighbours, and to about 0.03 electron. In our tests such counts followed large changes of a gradient, but not always those of about 10%.", "Where the asymmetry is near 1, Vzz's sign and axis say little.", "The remaining notes are on the crystal's structure and ground state.", "Its volume ends 7% smaller than in the measured structure from which it began. The calculation leaves out thermal and zero-point expansion."]}, "run_times": {"this_property": ["r²SCAN+rVV10 single point with electric field gradients (52 atoms, 80 k-points): 39 s on 16 vCPUs (AMD EPYC).", "r²SCAN+rVV10 single point (52 atoms, 80 k-points): 56 s on 16 vCPUs (AMD EPYC).", "Together these used 25 vCPU-minutes."]}}